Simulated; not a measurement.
{"formula": "Sc9Mg3O2", "space_group": "P-3m1", "property": "plasma frequency and Fermi velocity", "method": {"name": "r²SCAN", "program": "The DFT code and BoltzTraP2 26.3.1", "known_error": "In our tests on 28 metals, its plasma frequencies missed the measured ones by 13% in the median and were mostly too high, most of all in the magnets Fe and FeSn, at 1.7 and 2.6 times the measured."}, "notes": ["BoltzTraP2 interpolated the bands from 606 irreducible k-points. The sums over the Fermi surface are at 300 K, without spin–orbit coupling. The plasma frequency is Drude's, unscreened. All electrons are taken to have one mean free path λ, which isn't calculated. Correlations that make electrons heavier are left out.", "These are the figures of the magnetic order that is given, and can change much with that order."], "caution": "The crystal's structure or ground state is in some doubt; see the notes after the results.", "structure": {"cell": {"a": 6.397, "c": 7.84}, "sites": [["Sc", "3e", 0.5, 0, 0], ["Sc", "6i", 0.1698, 0.8302, 0.3275], ["Mg", "1a", 0, 0, 0], ["Mg", "2d", "1/3", "2/3", 0.6643], ["O", "2d", "1/3", "2/3", 0.1584]], "relaxed_in": "r²SCAN", "starting_structure": "a calculated one from the Alexandria database"}, "values": {"plasma_frequency_eV": 2.18, "rms_fermi_velocity_1e5_m_per_s": 2.07, "resistivity_times_mean_free_path_1e-16_ohm_m2": 22.5, "lowest_plasma_frequency_eV": 1.82, "highest_plasma_frequency_eV": 2.34, "resistivity_times_mean_free_path_along_best_axis_1e-16_ohm_m2": 19.4, "resistivity_times_mean_free_path_along_worst_axis_1e-16_ohm_m2": 33.0, "spin_polarisation_of_current_percent": 7}, "ground_state": {"method": "r²SCAN", "program": "dft", "energy_above_hull_meV_per_atom": 36, "magnetic_order": "ferromagnetic", "kind_of_order_is_decided_in_this_method": false}, "notes_on_the_results": {"notes": ["The plasma frequency is 2.34 eV in the ab plane and 1.82 along c, with a root mean square of 2.18.", "The resistivity times λ is 19.4 × 10⁻¹⁶ Ω m² in the ab plane and 33.0 along c, with a harmonic mean of 22.5.", "The mean plasma frequency is 1.60 eV for the majority spin and 1.48 eV for the minority spin, which add in squares. In these sums the two spins have 0.47 and 0.37 states per eV and atom, with root-mean-square velocities of 2.02 and 2.13 × 10⁵ m/s. With one relaxation time, the current's spin polarisation is 7%, in favour of the majority spin.", "The remaining notes are on the crystal's structure and ground state.", "The magnetic order is undecided, since the lowest states are too close to rank with confidence. DFT often gives a metal weak moments that the real one lacks, so this one's may not be real."]}, "run_times": {"this_property": ["r²SCAN single point with band energies, 7 runs (14 atoms, 448 k-points, spin-polarised): from 29 s (bands at 38 k-points) to 58 s (bands at 320 k-points) on 16 vCPUs (AMD EPYC), summing to 4.9 min.", "BoltzTraP2, band interpolation and Boltzmann transport, 4 runs (14 atoms, 20 bands): from 5 s (38 irreducible k-points) to 9 s (606 irreducible k-points) on 4 vCPUs (AMD EPYC), summing to 24 s.", "Together these used 79 vCPU-minutes."]}}